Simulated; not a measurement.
{"step": "SiBr* + H* → HBr* + Si*", "face": "hexagonal MoSi₂(10-11)", "about": "Part of a network of reactions for the thermal atomic layer deposition of MoSi2 on itself. The slab was cut from the crystal at rev-vdW-DF2's lattice (a = 4.612, c = 6.600 Å), and is 6.8 Å thick, with its lowest 45% of atoms held and Si outermost. In rev-vdW-DF2 it had the lowest surface energy, by only 0.7%, of 24 endings of 6 low-index faces that aren't polar, each in its smallest cell, at chemical potentials midway between those of the film's equilibria with its two neighbouring solids. In rev-vdW-DF2's tests of this slab with Cl, CO and an adatom, a finer k-mesh than the energies' moved an energy of adsorption by up to 0.02 eV (1.5%), a wider cell (where the site was the same) by 0.02 eV (1.3%), and more held layers by 0.03 eV (2.0%), where the percentages are of those energies' mean size. The solid MoSi2 of a cycle's reactions is the usual form, against which this one's static energy is +0.028 eV an atom in rev-vdW-DF2. The film is taken to be this form of the crystal, though it may grow in another, or be amorphous.", "method": "Plane-wave PAW DFT in our DFT code. rev-vdW-DF2 made the structures and vibrations, from starts that learned potentials proposed, and r²SCAN+rVV10, optB88-vdW and RPBE are single points on those structures. optB88-vdW is close kin to rev-vdW-DF2, so their agreement shows little, and RPBE has no dispersion, so it binds large fragments too weakly. A star marks what is adsorbed. Each fragment is alone in its cell on a clean face, where a film that grows is crowded and rough. Energies are electronic, with no zero-point energy unless they say so. The slab is Mo18Si42, with its lowest 27 atoms held, in a cell of 1.07 nm² by 22.5 Å, with a dipole correction. Its k-mesh is 2×2 shifted for structures and 3×3 for energies, which are extrapolated from a Gaussian smearing of 0.2 eV. Each energy had a search for lower electronic states. rev-vdW-DF2's also tested for a magnet, and the other methods have spin only where it found one. Wavenumbers are with the slab held still, so by the reduced mass the stretch of a bond to one of its atoms is too low, by up to about half where that atom is much the lighter. Reactants and products are each at their lowest found, and apart, from runs that aren't among those timed here. Atoms count as bonded within 1.22 times the sum of their covalent radii plus 0.1 Å, and hollows of different stacking aren't told apart.", "search": "The learned potential PET-MAD began 18 scans and 40 guesses with the bonds half made, and refined the lowest, which it also tried at 24 other places. Another learned potential climbed from 32 copies of the lowest tops. DFT tried 3 of the lowest paths, and a lower one may exist. Moves between sites and conformers are taken to be faster than the step. One calculator jumped between all these structures, which is the likely cause of any warning on its trajectory's energy.", "known_errors": ["Against 15 barriers of small molecules on Ru, Rh, Ir and NiAl, derived from measurements (three are those of functionals that match molecular beams, one of them RPBE), the mean absolute error was 0.41 eV (46% of the mean size) in rev-vdW-DF2, 0.50 (55%) in r²SCAN+rVV10, 0.35 (39%) in optB88-vdW and 0.16 (18%) in RPBE. On average rev-vdW-DF2 put the 7 from the gas 0.56 eV (77%) too low, the 5 splittings on the surface 0.29 eV (31%) too low and the 3 recombinations 0.28 eV (22%) too high. In rev-vdW-DF2, 29 differences between them of over 0.2 eV (0.87 on average) were 58% off, and 86% had the right sign. So rev-vdW-DF2 missed our pass mark (0.2 eV and 25%, with differences under 50% off and 85% right in sign). RPBE met it. Trends between faces are barely tested. No measured case had a halogen, a precursor or a large ligand, or was on Mo or a silicide.", "A random 162 steps were searched again on PET-MAD alone, about three times as hard and from another seed. In rev-vdW-DF2 its top was over 0.1 eV lower (about 14% of a typical barrier) in 24, and that much higher in 11. Only 10 of the lower ones were converged saddles that lead to the products, and those were at most 0.5 eV lower.", "As a test of the program alone, VASP made r²SCAN+rVV10 single points on the same structures for 1099 steps of smaller fragments without spin. Its barriers differed from our DFT code's by a mean 0.004 eV (0.6% of their mean size), and by at most 0.03."], "outcome": "The top is a saddle that was converged on DFT's forces, with a negative curvature along its mode. DFT relaxations from its two sides gave the structures before and after it. Those could stop at 0.05 eV/Å, so either may be a shelf and no true minimum.", "top_above_the_reactants_eV": {"rev-vdW-DF2": 1.77, "r²SCAN+rVV10": 2.02, "optB88-vdW": 1.79, "RPBE": 1.71, "range": "0.31 eV, 17% of their mean size (0.25 eV without RPBE)"}, "reaction_energy_eV": {"rev-vdW-DF2": 1.34, "r²SCAN+rVV10": 1.47, "optB88-vdW": 1.33, "RPBE": 1.23, "range": "0.24 eV, 18% of their mean size (0.14 eV without RPBE)", "signs": "agree"}, "rates": {"about": "By transition-state theory, at kT/h over the highest in free energy of the top and the two sides, with no tunnelling, diffusion or count of equivalent paths. Where two fragments meet, a constant is per site, and is to be multiplied by both coverages. The adsorbate's atoms vibrate harmonically on a rigid slab, with imaginary modes and those under 50 cm⁻¹ raised to that, which understates the entropy of what is loosely bound.", "°C": [200, 300, 400], "forward": {"rev-vdW-DF2_zero_point_change_to_the_top_eV": -0.07, "rev-vdW-DF2_prefactor_over_the_top_at_300_°C_per_s": "7.8e+12", "log10_rate_constant_per_s": {"rev-vdW-DF2": [-5.3, -2.0, 0.2], "r²SCAN+rVV10": [-7.9, -4.2, -1.7], "optB88-vdW": [-5.5, -2.2, 0.1], "RPBE": [-4.7, -1.6, 0.6], "range": [3.2, 2.6, 2.3], "range_without_RPBE": [2.6, 2.2, 1.9]}}, "backward": {"rev-vdW-DF2_zero_point_change_to_the_top_eV": -0.04, "rev-vdW-DF2_prefactor_over_the_top_at_300_°C_per_s": "9.8e+11", "log10_rate_constant_per_s": {"rev-vdW-DF2": [7.9, 8.6, 9.1], "r²SCAN+rVV10": [6.6, 7.5, 8.2], "optB88-vdW": [7.6, 8.4, 8.9], "RPBE": [7.3, 8.1, 8.7], "range": [1.3, 1.1, 0.9], "range_without_RPBE": [1.3, 1.1, 0.9]}}}, "in_rev-vdW-DF2": {"apart": {"SiBr*": "Si to 2 Mo and 3 Si", "H*": "H to 1 Mo and 1 Si", "HBr*": "no bond to the slab", "Si*": "Si to 1 Mo and 4 Si"}, "along_the_path": {"before": {"eV_against_the_top_on_the_structures_mesh": -1.61, "parting_Si1–Br2_Å": 2.25, "forming_Br2–H3_Å": 3.14, "bonded": "Si to 2 Mo and 3 Si; H to 1 Si"}, "top": {"eV_against_the_top_on_the_structures_mesh": 0.0, "parting_Si1–Br2_Å": 3.26, "forming_Br2–H3_Å": 1.55, "bonded": "Si to 2 Mo and 2 Si"}, "after": {"eV_against_the_top_on_the_structures_mesh": -0.08, "parting_Si1–Br2_Å": 5.04, "forming_Br2–H3_Å": 1.47, "bonded": "Si to 2 Mo and 3 Si"}}, "at_the_top": {"bonds_to_the_slab_Å": {"Si1–Si(s)": [2.44, 2.56], "Si1–Mo(s)": [2.62, 2.65]}, "own_bonds_Å": {"Br2–H3": 1.55}, "bader_charge_e": -0.09, "bader_charges_e": {"Si1": 0.06, "Br2": -0.22, "H3": 0.08}, "work_function_eV": {"clean": 5.07, "with_it": 5.21}, "d_band_centre_of_the_bonded_atoms_when_clean_eV": -0.19, "largest_move_of_a_slab_atom_Å": 0.23, "wavenumbers_cm-1": "42i 27 44 177 202 220 421 508 1251", "structure_Å": "Si1 0.00 0.00 0.48; Br2 1.94 1.07 2.88; H3 2.39 1.51 1.46; Mo(s) 1.31 -0.70 -1.68; Mo(s) -0.11 2.08 -1.16; Si(s) -0.84 -2.06 -0.51; Si(s) -2.40 0.77 -0.01"}}, "run_times": ["a search for a fragment's poses with the learned potential PET-MAD (62 atoms): 148 s on 16 vCPUs (Intel Xeon).", "a search for a step's saddles with the learned potential PET-MAD (63 atoms): 1,480 s on 16 vCPUs (AMD EPYC).", "rev-vdW-DF2 search for a saddle and its ends in our DFT code, with the learned potential PET-MAD choosing the steps, 2 runs (63 atoms): 149 to 716 s each on 16 vCPUs (AMD EPYC, Intel Xeon).", "rev-vdW-DF2 relaxation of a slab in our DFT code (60 atoms): 35 s on 16 vCPUs (Intel Xeon).", "rev-vdW-DF2 single point on a slab in our DFT code, with a search for lower electronic states, 3 runs (60 to 63 atoms): 17 to 204 s each on 16 vCPUs (AMD EPYC, Intel Xeon).", "r²SCAN+rVV10 single point on a slab in our DFT code, with a search for lower electronic states, 2 runs (60 to 63 atoms): 61 to 74 s each on 16 vCPUs (AMD EPYC).", "optB88-vdW single point on a slab in our DFT code, with a search for lower electronic states, 2 runs (60 to 63 atoms): 28 to 101 s each on 16 vCPUs (AMD EPYC, Intel Xeon).", "RPBE single point on a slab in our DFT code, with a search for lower electronic states, 2 runs (60 to 63 atoms): 14 to 34 s each on 16 vCPUs (AMD EPYC, Intel Xeon).", "searches for saddles and their ends with a learned potential, and not DFT (63 atoms): 5 s on one shared H100.", "rev-vdW-DF2 force constants of an adsorbate by finite differences in our DFT code (63 atoms): 252 s on 16 vCPUs (Intel Xeon)."]}